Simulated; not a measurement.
{"series": "Capture at the levels of C_i in α-quartz SiO₂", "what_changes": "the charge", "about": "These values are gathered from the members' own records, and the series may have further members that aren't given here. A pair of members is compared in the methods that have both. The methods disagree on it if two put it in opposite orders, each by more than any stated margin, and it's otherwise too close to tell if one is within that margin. Signs are counted likewise. A percentage is null where the mean size is within the margin. Agreement between methods doesn't show that they're right.", "quantities": [{"quantity": "the level above the valence band, in eV", "methods_and_checks": ["DFT, in supercells of 120 to 224 sites, with the screened hybrid HSE06, r²SCAN with 1/ε∞ of exact exchange (DD-r²SCAN), the middle-range hybrid HISS and plain r²SCAN. Each has its own band edges and its own curves, along the line between the two charges' minima. A small v is a vacancy. HSE06's levels passed their lab check, missing 55 measured ones, mostly in Si, Ge and GaN, by 0.13 eV on average (10% of the gap), while HISS's and r²SCAN's failed it. HSE06's differences within a host missed by 0.14 eV, nearly their own mean size, its only three in oxides were about 0.4 eV too shallow, and no gate oxide or silicon nitride was checked."], "members": [{"member": "(+2/+1)", "note": "+1 is never the stable charge. Its own record has further notes. The search for starts, in HSE06 or r²SCAN, met a state well under its own lowest C_i(+2), at this charge or another, in which the host had rearranged further or another defect had formed. That state wasn't taken as a start. The search for starts, in HSE06 or r²SCAN, met a state well under its own lowest C_i(+1), at this charge or another, in which the host had rearranged further or another defect had formed. That state wasn't taken as a start.", "HSE06": 2.96, "DD-r²SCAN": 4.65, "HISS": 3.7, "r²SCAN": 2.02}, {"member": "(+1/0)", "note": "+1 is never the stable charge. Its own record has further notes. The search for starts, in HSE06 or r²SCAN, met a state well under its own lowest C_i(+1), at this charge or another, in which the host had rearranged further or another defect had formed. That state wasn't taken as a start.", "HSE06": 2.55, "DD-r²SCAN": 4.25, "HISS": 3.16, "r²SCAN": 1.8}, {"member": "(0/-1)", "note": "Its own record has further notes.", "HSE06": 5.67, "DD-r²SCAN": 7.39, "HISS": 6.39, "r²SCAN": 4.73}, {"member": "(-1/-2)", "note": "Its own record has further notes. In C_i(-2) the added C has taken a site of O, and the atom between the sites is the O that it ousted."}]}, {"quantity": "the mean of the two charges' relaxation energies, in eV", "methods_and_checks": ["DFT, in supercells of 120 to 224 sites, with the screened hybrid HSE06, r²SCAN with 1/ε∞ of exact exchange (DD-r²SCAN), the middle-range hybrid HISS and plain r²SCAN. Each has its own band edges and its own curves, along the line between the two charges' minima. A small v is a vacancy. These missed their lab check: 20 in HSE06, mostly in GaN, were too large by 0.17 eV on average (53% of their mean), as an offset and not a factor, though changes within a host were good to 28%."], "members": [{"member": "(+2/+1)", "note": "+1 is never the stable charge. Its own record has further notes.", "HSE06": 3.17, "DD-r²SCAN": 3.51, "HISS": 3.42, "r²SCAN": 2.82}, {"member": "(+1/0)", "note": "+1 is never the stable charge. Its own record has further notes.", "HSE06": 1.25, "r²SCAN": 1.18}, {"member": "(0/-1)", "note": "Its own record has further notes.", "HSE06": 1.95, "DD-r²SCAN": 2.08, "HISS": 2.05, "r²SCAN": 1.88}, {"member": "(-1/-2)", "note": "Its own record has further notes. In C_i(-2) the added C has taken a site of O, and the atom between the sites is the O that it ousted."}]}, {"quantity": "the classical barrier to capturing an electron, in eV, where the level is in the gap and the curves give one under 2.5", "methods_and_checks": ["DFT, in supercells of 120 to 224 sites, with the screened hybrid HSE06, r²SCAN with 1/ε∞ of exact exchange (DD-r²SCAN), the middle-range hybrid HISS and plain r²SCAN. Each has its own band edges and its own curves, along the line between the two charges' minima. A small v is a vacancy. These missed their lab check: half of 16 in HSE06 were 0.12 to 2.3 eV where the measured activation energy is under 0.09, so a high one doesn't show that the real capture is slow."], "members": [{"member": "(+2/+1)", "note": "+1 is never the stable charge. Its own record has further notes. HSE06's is not found, as the level stops moving."}, {"member": "(+1/0)", "note": "+1 is never the stable charge. Its own record has further notes. HSE06's is over 2.5. r²SCAN's rests on an extended curve."}, {"member": "(0/-1)", "note": "Its own record has further notes.", "HSE06": 0.07}, {"member": "(-1/-2)", "note": "Its own record has further notes. In C_i(-2) the added C has taken a site of O, and the atom between the sites is the O that it ousted.", "HISS": 0.0}]}, {"quantity": "the classical barrier to capturing a hole, in eV, where the level is in the gap and the curves give one under 2.5", "methods_and_checks": ["DFT, in supercells of 120 to 224 sites, with the screened hybrid HSE06, r²SCAN with 1/ε∞ of exact exchange (DD-r²SCAN), the middle-range hybrid HISS and plain r²SCAN. Each has its own band edges and its own curves, along the line between the two charges' minima. A small v is a vacancy. These missed their lab check: half of 16 in HSE06 were 0.12 to 2.3 eV where the measured activation energy is under 0.09, so a high one doesn't show that the real capture is slow."], "members": [{"member": "(+2/+1)", "note": "+1 is never the stable charge. Its own record has further notes.", "DD-r²SCAN": 0.0}, {"member": "(+1/0)", "note": "+1 is never the stable charge. Its own record has further notes."}, {"member": "(0/-1)", "note": "Its own record has further notes. HSE06's is over 2.5."}, {"member": "(-1/-2)", "note": "Its own record has further notes. In C_i(-2) the added C has taken a site of O, and the atom between the sites is the O that it ousted. HSE06's is over 2.5."}]}]}